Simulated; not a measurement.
{"formula": "KBa2PaO5", "space_group": "Immm", "property": "orbital make-up of the electronic states", "method": {"name": "r²SCAN, with Löwdin's projections of the states", "program": "our DFT code", "known_error": "In our tests on 61 crystals, our DFT code and VASP agreed within 0.05 eV on a centre and 1 point on a share nine times in ten, but another choice of orbitals often changes a share by 10 to 60% of itself, and typically moves a centre by 0.1 eV, or by 0.3 for an early metal's d and 0.7 for a metal's p."}, "notes": ["Our DFT code projects the states on free atoms' orbitals, made orthogonal by Löwdin's method, and our own script averages over energy, so counts and shares are approximate.", "A shell's centre is the mean energy of the middle 80% of its filled states, over all its element's atoms, and its marks are the means around their 10% and 90% points. Its count includes its share of the bonds, so a formally empty shell has one too.", "What a shell has below the lowest energy that is counted, as in the 2s bands of N, O and F, is left out, so its count can be short.", "Energies are from the valence-band top, and states are counted down to −12 eV, or −17 for K 3p and Ba 5p. A shell may have gaps between its marks, so its centre is a mean and needn't be a level. Weight in a distant band can pull a mark far out, and the centre too.", "In reality the 5f states of Pa are much changed by spin–orbit coupling and by correlation, which are left out, so their figures are only a rough guide.", "The shares of the highest filled and the lowest empty state are means over any states that are degenerate with them. Those within 0.3 eV can differ, since a flatter band nearby can outweigh that state.", "The rest of the states lies in shells that aren't named, such as most elements' outer s, or in no orbital, as between the atoms. Most metals' empty p shells aren't projected on, so their neighbours' counts and shares take in part of that weight.", "The empty d shell of Ba is projected on for the shares, and not for the counts.", "The d shells of Ba and Pa are wide enough to take in part of the neighbours' states, so their weight in the filled states can be too high.", "These states are calculated without spin–orbit coupling, which would split Ba 5p.", "The remaining notes are on the crystal's structure and ground state.", "Few compounds of Pa have been made, so a missing competing phase is likelier than usual.", "Where empty 5f levels set the gap, that in r²SCAN can be far narrower than a hybrid functional's, and we haven't tested it against measurement.", "With spin–orbit coupling a gap in r²SCAN is usually too narrow, so it needn't be nearer the real one than the gap without."], "structure": {"cell": {"a": 4.412, "b": 6.548, "c": 12.514}, "sites": [["K", "2a", 0, 0, 0], ["Ba", "4j", 0.5, 0, 0.2745], ["Pa", "2c", 0.5, 0.5, 0], ["O", "2d", 0.5, 0, 0.5], ["O", "8l", 0, 0.2197, 0.3696]], "relaxed_in": "r²SCAN", "starting_structure": "a calculated one from the Alexandria database"}, "values": {"filled_shells": {"K 3p": {"electrons_per_atom": 6.0, "centre_eV": -13.49, "lower_mark_eV": -13.6, "upper_mark_eV": -13.4}, "Ba 5p": {"electrons_per_atom": 5.9, "centre_eV": -10.99, "lower_mark_eV": -11.3, "upper_mark_eV": -10.1}, "Pa 6d": {"electrons_per_atom": 1.7, "centre_eV": -2.69, "lower_mark_eV": -4.9, "upper_mark_eV": -1.8}, "Pa 5f": {"electrons_per_atom": 1.6, "centre_eV": -1.5, "lower_mark_eV": -2.6, "upper_mark_eV": -0.4}, "O 2p": {"electrons_per_atom": 5.0, "centre_eV": -1.61, "lower_mark_eV": -2.9, "upper_mark_eV": -0.5}}, "shares_within_0.3_eV_of_the_valence_band_top_percent": {"O 2p": 76, "Pa 5f": 7, "Ba 5d": 5, "the rest": 11}, "shares_within_0.3_eV_of_the_conduction_band_bottom_percent": {"Pa 5f": 70, "Ba 5d": 21, "O 2p": 1, "Pa 6d": 1, "the rest": 7}, "shares_of_the_highest_filled_state_percent": {"O 2p": 79, "Ba 5d": 5, "Pa 5f": 3, "the rest": 13}, "shares_of_the_lowest_empty_state_percent": {"Pa 5f": 50, "Ba 5d": 41, "O 2p": 2, "Pa 6d": 1, "the rest": 6}}, "ground_state": {"method": "r²SCAN", "program": "our DFT code", "energy_above_hull_meV_per_atom": 40, "magnetic_order": "none"}, "notes_on_the_results": {"notes": ["The highest energy at which K 3p holds most of the states is −13.33 eV, with no empty range between that and the next filled states. The highest energy at which Ba 5p holds most of the states is −10.63 eV, and the next band begins 6.55 eV above that."]}, "run_times": {"this_property": ["Our DFT code, r²SCAN single point with density of states, 2 runs (9 atoms, 6×6×6 k-mesh, 13×13×13 k-mesh for the density of states): 33 to 37 s each on 16 vCPUs (Intel Xeon).", "Of these, the runs added for the analysis of the shells (methods run: r²SCAN) used 8.8 vCPU-minutes.", "Of these, the runs added for the analysis of the band edges (methods run: r²SCAN) used 9.9 vCPU-minutes.", "A calculation may also rest on runs that weren't added for it."]}}